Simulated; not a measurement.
{"fragment": "Zn", "formula": "Zn", "face": "Ru(0001)", "about": "Part of a network of reactions for the thermal atomic layer deposition of Ru on itself. The slab was cut from the crystal at rev-vdW-DF2's lattice (a = 2.711, c = 4.276 Å), and is 6.4 Å thick, with its lowest 50% of atoms held. In rev-vdW-DF2's tests of this slab with Cl, CO and an adatom, a finer k-mesh than the energies' moved an energy of adsorption by up to 0.01 eV (0.5%), a wider cell (where the site was the same) by 0.01 eV (0.6%), and more held layers by 0.07 eV (3.3%), where the percentages are of those energies' mean size.", "method": "Plane-wave PAW DFT. rev-vdW-DF2 made the structures and vibrations, from starts that learned potentials proposed, and r²SCAN+rVV10, optB88-vdW and RPBE are single points on those structures. optB88-vdW is close kin to rev-vdW-DF2, so their agreement shows little, and RPBE has no dispersion, so it binds large fragments too weakly. A star marks what is adsorbed. Each fragment is alone in its cell on a clean face, where a film that grows is crowded and rough. Energies are electronic, with no zero-point energy unless they say so. The slab is Ru64, with its lowest 32 atoms held, in a cell of 1.02 nm² by 22.5 Å, with a dipole correction. Its k-mesh is 2×2 shifted for structures and 3×3 shifted for energies, which are extrapolated from a Gaussian smearing of 0.2 eV. Each energy had a search for lower electronic states. rev-vdW-DF2's also tested for a magnet, and the other methods have spin only where it found one. Free molecules and solids were relaxed in rev-vdW-DF2 too, in cells and meshes of their own, and each method has one cutoff for them and the slab. Atoms count as bonded within 1.22 times the sum of their covalent radii plus 0.1 Å, and hollows of different stacking aren't told apart. Wavenumbers are with the slab held still, so by the reduced mass the stretch of a bond to one of its atoms is too low, by up to about half where that atom is much the lighter.", "search": "The learned potential PET-MAD relaxed 32 starts, which were made by docking it at random sites. Another learned potential relaxed 48 more starts. DFT relaxed 3 of the proposed structures.", "known_errors": ["Against 9 binding energies of H, O and small molecules on Ru, Rh and Ir, derived from measurements, the mean absolute error was 0.33 eV (29% of the mean size) in rev-vdW-DF2, 0.49 (43%) in r²SCAN+rVV10, 0.33 (29%) in optB88-vdW and 0.29 (25%) in RPBE. In rev-vdW-DF2, all of them were too strong. RPBE's error is mostly that of NH₃ and two alkanes, which it binds too weakly or not at all. In rev-vdW-DF2, 7 differences between them of over 0.2 eV (0.61 on average) were 25% off, and 100% had the right sign. So rev-vdW-DF2 missed our pass mark (0.2 eV and 25%, with differences under 50% off and 85% right in sign). Trends between faces are barely tested. No measured case had a halogen, a precursor or a large ligand, or was on Mo or a compound.", "A random 75 early fragments were searched again, about three times as hard and from another seed. In rev-vdW-DF2 that found a state over 0.1 eV lower (3% of a mean formation energy) in 6 of them, by at most 0.8 eV. The larger ones among them had had about 50 to 65 starts on PET-MAD, where later ones have 112."], "adsorption_energy_eV": {"reaction": "Zn(g) → Zn*", "rev-vdW-DF2": -1.64, "r²SCAN+rVV10": -2.07, "optB88-vdW": -1.59, "RPBE": -1.18, "range": "0.89 eV, 55% of their mean size (0.48 eV without RPBE)", "signs": "agree"}, "formation_energy_eV": {"reaction": "Zn(solid) → Zn*", "rev-vdW-DF2": -0.54, "r²SCAN+rVV10": -0.4, "optB88-vdW": -0.53, "RPBE": -0.45, "range": "0.14 eV, 29% of their mean size (0.14 eV without RPBE)", "signs": "agree"}, "desorption": {"about": "Whole, by detailed balance with an ideal gas, assuming that every collision sticks with no barrier, on 15 sites a nm². It may react sooner. The adsorbate's atoms vibrate harmonically on a rigid slab, with imaginary modes and those under 50 cm⁻¹ raised to that, which understates the entropy of what is loosely bound.", "°C": [200, 300, 400], "rev-vdW-DF2_zero_point_change_on_adsorbing_eV": 0.02, "free_energy_of_adsorption_at_10_Pa_eV": {"rev-vdW-DF2": [-0.68, -0.48, -0.29], "r²SCAN+rVV10": [-1.11, -0.91, -0.71], "optB88-vdW": [-0.63, -0.43, -0.23], "RPBE": [-0.22, -0.02, 0.18]}, "log10_rate_constant_per_s": {"rev-vdW-DF2": [-3.3, -0.3, 1.8], "r²SCAN+rVV10": [-7.8, -4.1, -1.4], "optB88-vdW": [-2.7, 0.2, 2.2], "RPBE": [1.7, 3.8, 5.2], "range": [9.5, 7.9, 6.6], "range_without_RPBE": [5.1, 4.3, 3.6]}}, "in_rev-vdW-DF2": {"bonded": "Zn to 3 Ru", "bonds_to_the_slab_Å": {"Zn1–Ru(s)": [2.58, 2.58, 2.58]}, "bader_charge_e": 0.21, "work_function_eV": {"clean": 5.3, "with_it": 4.9}, "d_band_centre_of_the_bonded_atoms_when_clean_eV": -1.46, "largest_move_of_a_slab_atom_Å": 0.05, "wavenumbers_cm-1": "73 73 167", "structure_Å": "Zn1 0.00 0.00 2.02; Ru(s) -1.40 -0.81 0.01; Ru(s) 1.40 -0.81 0.01; Ru(s) 0.00 1.62 0.01"}, "run_times": ["a search for a fragment's poses with the learned potential PET-MAD (65 atoms): 41 s on 16 vCPUs (Intel Xeon).", "relaxations with a learned potential, and not DFT (65 atoms): 3 s on one shared H100.", "rev-vdW-DF2 relaxation of a slab, 4 runs (64 to 65 atoms): 29 to 113 s each on 16 vCPUs (AMD EPYC, Intel Xeon).", "rev-vdW-DF2 single point on a slab, with a search for lower electronic states, 3 runs (64 to 65 atoms): 16 to 316 s each on 16 vCPUs (AMD EPYC, Intel Xeon).", "r²SCAN+rVV10 single point on a slab, with a search for lower electronic states, 2 runs (64 to 65 atoms): 130 to 341 s each on 16 vCPUs (AMD EPYC, Intel Xeon).", "optB88-vdW single point on a slab, with a search for lower electronic states, 2 runs (64 to 65 atoms): 32 to 55 s each on 16 vCPUs (AMD EPYC, Intel Xeon).", "RPBE single point on a slab, with a search for lower electronic states, 2 runs (64 to 65 atoms): 24 to 27 s each on 16 vCPUs (AMD EPYC).", "rev-vdW-DF2 force constants of an adsorbate by finite differences in the DFT code (65 atoms): 89 s on 16 vCPUs (Intel Xeon)."]}